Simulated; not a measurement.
{"formula": "Cs2Yb2BiP", "space_group": "P4mm", "property": "electric field gradients and quadrupole couplings", "method": {"name": "r²SCAN+rVV10", "program": "dft", "known_error": "In our tests on 74 crystals, 83 quadrupole couplings of various elements lay typically 10% from the measured ones, and within 25% four times in five, though small ones can be far off."}, "notes": ["The gradients are for atoms at rest. Vzz is the tensor's principal value of largest size. A coupling is the size of eQVzz/h, for the isotope's tabulated quadrupole moment Q (Stone, IAEA, INDC(NDS)-0833, 2021, and for Bi arXiv:2503.19488). A site's number counts its element's sites in the structure's order. The gradients are calculated with harder PAW data than usual, which can change the gradients at elements other than Bi by about a tenth.", "Spin–orbit coupling is left out, which can move the gradients at and beside Yb and Bi. In our tests it moved some heavy elements' by next to nothing, and Bi's in Bi₂Se₃ by over half.", "The remaining notes are on the crystal's structure and ground state.", "r²SCAN binds trivalent Yb too weakly, by about 0.6 eV for each Yb atom beyond its usual error, and divalent YbCl₂ by 0.4, in our tests against measurement.", "r²SCAN puts ytterbium's filled 4f states too high, so the real gap may be much wider than r²SCAN's."], "structure": {"cell": {"a": 5.16, "c": 8.598}, "sites": [["Cs", "1a", 0, 0, 0], ["Cs", "1b", 0.5, 0.5, 0.2554], ["Yb", "2c", 0.5, 0, 0.6553], ["Bi", "1a", 0, 0, 0.4414], ["P", "1b", 0.5, 0.5, 0.8012]], "relaxed_in": "r²SCAN+rVV10", "starting_structure": "a calculated one from the Open Quantum Materials Database"}, "values": {"sites": {"Cs1": {"Vzz_1e21_V_per_m2": -1.7, "asymmetry": 0.0, "isotope": "133Cs", "quadrupole_coupling_size_MHz": 0.141, "highest_NQR_line_MHz": 0.03}, "Cs2": {"Vzz_1e21_V_per_m2": -0.77, "asymmetry": 0.0, "isotope": "133Cs", "quadrupole_coupling_size_MHz": 0.064, "highest_NQR_line_MHz": 0.014}, "Yb": {"Vzz_1e21_V_per_m2": null}, "Bi": {"Vzz_1e21_V_per_m2": 18.2, "asymmetry": 0.0, "Vzz_axis": "along c", "isotope": "209Bi", "quadrupole_coupling_size_MHz": 185, "highest_NQR_line_MHz": 30.9}, "P": {"Vzz_1e21_V_per_m2": 1.24, "asymmetry": 0.0}}}, "ground_state": {"method": "r²SCAN+rVV10", "program": "dft", "energy_above_hull_meV_per_atom": 111, "magnetic_order": "none"}, "notes_on_the_results": {"notes": ["In 10²¹ V/m², Vzz comes out as −16.4 (asymmetry 0.43) at Yb. That isn't given as a value, since the f shell may be partly filled, and this calculation can't be relied on for which of its orbitals are filled.", "By Löwdin's projections, Bi's p orbital along the axis of Vzz holds 1.23 electrons, and the two across it 1.30 each on average. These counts move charge from anions to cations, so they compare only between sites with like neighbours, and to about 0.03 electron. In our tests an imbalance of under 0.2 electron followed the gradient poorly.", "The remaining notes are on the crystal's structure and ground state.", "Spin–orbit coupling takes the ground state's density of states at the Fermi level from 0.00 to 10.47 per eV per atom."]}, "run_times": {"this_property": ["r²SCAN+rVV10 single point with electric field gradients (6 atoms, 1,694 k-points, 800 eV cutoff): 2.5 min on 16 vCPUs (Intel Xeon).", "r²SCAN+rVV10 single point with electric field gradients (6 atoms, 810 k-points, 800 eV cutoff): 5.1 min on 4 vCPUs (Intel Xeon).", "r²SCAN+rVV10 single point (6 atoms, 384 k-points): 77 s on 4 vCPUs (Intel Xeon).", "Together these used 66 vCPU-minutes."]}}